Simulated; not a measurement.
{"what": "Modifying a surface, as before an etch: added F, on bare Ir(100)", "coverage": "8 F atoms in the cell, which is 6.8 per nm², or 1/2 for each (1×1) cell of the unreconstructed face", "series": "The coverage changes, through 1, 4, 8, 12, 16, 24 and 32 in the cell.", "method": "Plane-wave PAW DFT in our DFT code, with a smooth cutoff centred on 570 eV, a Γ-centred 3×3 mesh, a dipole correction, and Gaussian smearing of 0.2 eV, extrapolated to zero. Slabs and gases were relaxed in r²SCAN+rVV10. RPBE and rev-vdW-DF2 are single points on the r²SCAN+rVV10 structures and lattice, and of those only rev-vdW-DF2 has dispersion. The cell keeps the untreated lattice, so a modified layer can be strained. Energies have no zero-point, thermal or spin–orbit terms, and none is a barrier. Each slab's energy had a search for lower electronic states, spin-polarised ones included. Each gas is the lowest of a few shapes, in each functional's own lowest spin, which needn't be the measured ground state.", "starting_surface": "Ir₈₀, over 117.6 Å². The slab was cut from the bulk crystal, with 5 atomic layers. The lowest 2 are held at the bulk's places. It lacks any reconstruction that needs a larger cell or another number of atoms, which the real clean face can have.", "search": "Basin hopping with short anneals, on the learned potentials PET-MAD-XS and PET-MAD-S (1.6), which have no spin, tried 16,695 structures, with the added atoms on the surface, in its bonds and beneath it. From the lowest, 200 more were tried on another learned potential. The lowest structures with other added elements were also tried here, first on a learned potential. The surface's own atoms could move, but none was added or lost. A structure didn't count if a molecule had come off, if two like added atoms had bonded, if one lay among the held atoms, or if it stood over 6 Å above the starting top. DFT calculated 20 of them and relaxed 8, with PET-MAD-S choosing the optimiser's steps. DFT ranked them without spin, apart from the few that had a search for lower states, and then tried 1 of the others again with spin. The lowest in this cell needn't be the real surface's form, nor one that it can reach.", "known_errors": "This kind's check against measurements passed for structures, and missed for energies and levels. In r²SCAN+rVV10, 25 bond lengths of adatoms on metals, Si and Ge were off by a mean 1.3% (0.03 Å), and the commonest site was right in all 30 layers, though for I on Ni(100) the lowest structure was a rebuilt one, and not the measured overlayer. It overbound H, O, Cl and I on metals by a mean 12% of the bond to the free atom (0.41 eV in 14 cases, against a mark of 8%), and by 28% in the four with a halogen. On those 14, rev-vdW-DF2 erred by 12% and RPBE by 5%. They take the lowest calculated coverage, which can be below the measured one. In r²SCAN+rVV10, eight changes of a work function, ionisation energy or electron affinity were off by a mean 38% (0.51 eV, against a mark of 25%), and 11 of 12 measured signs were right. The largest error was 87% (2.6 eV), for O on diamond, where the search found a rebuilt layer that the real surface needn't have. Against nine measured enthalpies of reactions among main-group gases, the bare electronic energies were off by a mean 2% (0.16 eV) in r²SCAN+rVV10, 8% in RPBE, 5% in rev-vdW-DF2 and 2% in HSE06. Against four of tungsten's fluorides, which also lack spin–orbit coupling, r²SCAN+rVV10 overbound by a mean 7% (0.9 eV). Removal energies haven't been checked against measurements, and aren't etch rates. They can jump by several eV between coverages, with how well the hole heals. Of about 1,600 whose remaining atoms another calculation also reached, a fifth were over 10% lower with the rest in its lowest known form. RPBE's removal energies can be far below the others'. In one test each on Si, TiN and HfO₂, relaxing the slabs in RPBE at its own volume raised them by 1, 5 and 19% (up to 0.65 eV), which closed under a fifth of that difference. A second search, twice as hard and from another seed, ended over 0.05 eV a cell above or below the first in 3 of 78 plain overlayers, and in 33 of 76 rebuilt layers. Those 33 differed by a median 3% of the mean reaction energy (0.04 eV), and four by over 10%. On the same structures and one k-point, VASP differed from our DFT code by a mean 0.7% in both 173 reaction energies (0.01 eV) and 100 removal energies (0.03 eV).", "lowest_structure_in_r²SCAN+rVV10": "The added atoms lie on the surface, and break none of its back bonds.", "reaction_energies_eV (negative is downhill)": [{"reaction": "1/2 F₂(g) → F(surface)", "mean_from_the_starting_surface": {"r²SCAN+rVV10": -2.99, "RPBE": -2.31, "rev-vdW-DF2": -2.69}, "methods_on_its_sign": "they agree", "mean_from_4_to_8_in_the_cell": {"r²SCAN+rVV10": -2.91, "RPBE": -2.25, "rev-vdW-DF2": -2.62}}, {"reaction": "F(g) → F(surface)", "mean_from_the_starting_surface": {"r²SCAN+rVV10": -3.85, "RPBE": -3.29, "rev-vdW-DF2": -3.86}, "methods_on_its_sign": "they agree"}, {"reaction": "HF(g) → F(surface) + 1/2 H₂(g)", "mean_from_the_starting_surface": {"r²SCAN+rVV10": -0.18, "RPBE": 0.39, "rev-vdW-DF2": 0.02}, "methods_on_its_sign": "they disagree"}], "taking_off_an_atom": {"about": "The energy to take one atom of the surface into the gas, alone or with ligands from within 5 Å. PET-MAD-S ranked up to 12 unlike atoms that have enough within that reach, mostly with only their own and the nearest others, and DFT relaxed what the easiest of those left behind. That had no further search, so each value is an upper bound on its reaction's energy in this cell. A lone atom was taken from a modified site. Bonds and moves are net changes, since a like atom can drop into the hole. Only these products were tried.", "from_this_surface": [{"leaves_as": "Ir(g)", "its_unpaired_electrons_in_r²SCAN+rVV10": 3, "energy_eV": {"r²SCAN+rVV10": 8.0, "RPBE": 6.54, "rev-vdW-DF2": 8.01}, "methods_on_the_sign": "they agree", "bonds_cut": {"Ir–Ir": 8, "Ir–F": 1}, "atoms_tried": 1, "largest_move_of_the_rest_Å": 0.18}, {"leaves_as": "IrF₄(g)", "its_unpaired_electrons_in_r²SCAN+rVV10": 3, "energy_eV": {"r²SCAN+rVV10": 6.07, "RPBE": 3.31, "rev-vdW-DF2": 5.39}, "methods_on_the_sign": "they agree", "bonds_cut": {"Ir–F": 7, "Ir–Ir": 8}, "its_ligands": "It had 1 of its 4 ligands, and took 3 from other atoms.", "atoms_tried": 1, "largest_move_of_the_rest_Å": 0.13, "with_the_rest_in_its_lowest_known_form": {"about": "Another calculation reached a lower structure of the remaining atoms, by taking Ir off the surface with added F (4 in the cell). Getting there from this one may take several hops, which weren't calculated.", "energy_eV": {"r²SCAN+rVV10": 5.64, "RPBE": 2.76, "rev-vdW-DF2": 4.89}}}], "from_the_starting_surface": [{"leaves_as": "Ir(g)", "its_unpaired_electrons_in_r²SCAN+rVV10": 3, "energy_eV": {"r²SCAN+rVV10": 8.32, "RPBE": 7.08, "rev-vdW-DF2": 8.44}, "methods_on_the_sign": "they agree", "bonds_cut": {"Ir–Ir": 8}, "atoms_tried": 1, "largest_move_of_the_rest_Å": 0.06}]}, "the_modified_layer": {"about": "All in r²SCAN+rVV10, as means over each group. For the surface's own atoms, two numbers are the values before and after the modification. Bonds are judged by distance. A back bond joins two of the starting surface's atoms, other than H and terminal groups, and counts as broken once it's 25% longer or another atom has gone into it. ICOHP (more negative for a stronger covalent bond, and not a bond energy) and the bond order ICOBI come from our DFT code's own, still provisional projection, and compare only between bonds of the same elements. Bader's charges are left out where their basins are in doubt. Löwdin's depend on the projection, and show only trends.", "added_atoms": [{"atoms": "8 F, bonded to 2 Ir", "height_over_those_Å": 1.51, "Bader_charge_e": -0.58, "Löwdin_charge_e": -0.47, "F–Ir": {"length_Å": 2.079, "ICOHP_eV": -2.36, "ICOBI": 0.26}}], "lowest_and_highest_added_atom_over_the_starting_top_Å": [1.55, 1.55], "mean_distance_to_the_nearest_like_added_atom_Å": {"F": 2.71}, "the_surface's_atoms": [{"atoms": "16 Ir, bonded to 1 F of the added atoms", "rise_Å": 0.03, "Bader_charge_e": [-0.06, 0.24], "change_of_Löwdin_charge_e": 0.24, "back_bonds_an_atom": {"before": 8.0, "kept": 8.0}, "kept_back_bonds": {"to": "Ir", "length_Å": [2.673, 2.686], "ICOHP_eV": [-1.62, -1.53], "ICOBI": [0.297, 0.28]}}], "broken_back_bonds_in_the_cell": 0}, "levels_eV": {"work_function_before_and_after": {"r²SCAN+rVV10": [5.73, 6.29], "RPBE": [5.4, 5.89], "rev-vdW-DF2": [5.8, 6.28]}, "its_change": {"r²SCAN+rVV10": 0.56, "RPBE": 0.49, "rev-vdW-DF2": 0.48}}, "other_structures": {"others_that_r²SCAN+rVV10_relaxed_to_within_0.01_to_0.2_eV_a_cell": 3, "some_with_other_sites_or_bonds (which needn't be the next lowest)": [{"r²SCAN+rVV10_energy_above_this_one_eV_a_cell": 0.14, "added_atoms": "8 F bonded to 2 Ir. Broken bonds of the surface's own: 8. New ones: 8."}]}, "structure": {"about": "Relaxed in r²SCAN+rVV10, in Cartesian Å, and without its 32 deepest atoms.", "cell": [[10.844, 0.0, 0.0], [0.0, 10.844, 0.0], [0.0, 0.0, 27.0]], "added": ["F 9.49 5.42 11.13", "F 9.49 0.00 11.13", "F 1.35 5.42 11.13", "F 1.35 0.00 11.13", "F 6.78 0.00 11.13", "F 4.07 0.00 11.13", "F 6.78 5.42 11.13", "F 4.07 5.42 11.13"], "others": ["Ir 9.49 9.42 9.62", "Ir 9.49 4.00 9.62", "Ir 1.36 9.42 9.62", "Ir 1.36 4.00 9.62", "Ir 6.78 9.42 9.62", "Ir 6.78 4.00 9.62", "Ir 9.49 6.85 9.62", "Ir 9.49 1.43 9.62", "Ir 4.07 4.00 9.62", "Ir 6.78 6.85 9.62", "Ir 6.78 1.43 9.62", "Ir 1.36 6.85 9.62", "Ir 1.36 1.43 9.62", "Ir 4.07 9.42 9.62", "Ir 4.07 6.85 9.62", "Ir 4.07 1.43 9.62", "Ir 5.42 8.13 7.78", "Ir 5.42 2.71 7.78", "Ir 8.13 8.13 7.78", "Ir 8.13 2.71 7.78", "Ir 10.84 8.13 7.78", "Ir 10.84 2.71 7.78", "Ir 2.71 8.13 7.78", "Ir 2.71 2.71 7.78", "Ir 8.13 5.42 7.76", "Ir 8.13 0.00 7.76", "Ir 0.00 5.42 7.76", "Ir 10.84 0.00 7.76", "Ir 2.71 5.42 7.76", "Ir 5.42 5.42 7.76", "Ir 5.42 0.00 7.76", "Ir 2.71 0.00 7.76", "Ir 4.07 6.77 5.83", "Ir 4.07 1.35 5.83", "Ir 6.78 6.77 5.83", "Ir 4.07 4.07 5.83", "Ir 4.07 9.49 5.83", "Ir 6.78 4.07 5.83", "Ir 6.78 9.49 5.83", "Ir 6.78 1.35 5.83", "Ir 9.49 4.07 5.83", "Ir 9.49 6.77 5.83", "Ir 9.49 9.49 5.83", "Ir 9.49 1.35 5.83", "Ir 1.36 4.07 5.83", "Ir 1.36 6.77 5.83", "Ir 1.36 9.49 5.83", "Ir 1.36 1.35 5.83"]}, "run_times": ["r²SCAN+rVV10 relaxation of the starting surface in our DFT code, with other functionals' single points (80 atoms): 6,289 s on 16 vCPUs (Intel Xeon).", "r²SCAN+rVV10 relaxations of a gas in our DFT code, with other functionals' single points, 6 runs (1 to 5 atoms): 29 to 1,851 s each on 8 vCPUs (AMD EPYC).", "relaxations with the treatment undone, on the learned potential PET-MAD-S (1.6): 57 s on 32 vCPUs (Intel Xeon).", "r²SCAN+rVV10 relaxations of the surfaces that products leave behind, in our DFT code, with other functionals' single points, 2 runs (79 to 87 atoms): 1,375 to 3,059 s each on 32 vCPUs (AMD EPYC, Intel Xeon).", "basin hopping on the learned potentials PET-MAD-XS and PET-MAD-S (1.6), 2 runs (88 atoms): 1,214 to 1,608 s each on 16 vCPUs (AMD EPYC, Intel Xeon).", "random changes to structures, with no calculation: 7 s on 4 vCPUs (Intel Xeon).", "relaxations with a learned potential, and not DFT, 3 runs (88 atoms): 1 to 25 s each on one shared H100.", "r²SCAN+rVV10 relaxations of a coverage's candidates in our DFT code, with other functionals' single points, 2 runs (88 atoms): 1,539 to 6,980 s each on 32 vCPUs (AMD EPYC, Intel Xeon)."]}